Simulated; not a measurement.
{"formula": "CaLaPd6", "space_group": "P-6m2", "property": "Bader charges", "method": {"name": "r²SCAN, with Bader's analysis of the density", "program": "our DFT code", "known_error": "In our tests on over 100 crystals, our DFT code's and VASP's mean charges of an element differed by 0.01 e in the median, and by about 0.3 e at most, in perchlorates, where our DFT code's match a calculation with all the electrons."}, "notes": ["A Bader charge is not an oxidation state: in a salt it's usually smaller, and in an alloy it also counts how the atoms share the space.", "Our own script averages the atoms' charges, and gives any maximum of the density on a bond between two like atoms of a non-metal or metalloid to those atoms.", "Electrons between the atoms, as in an electride, count as an atom's unless the density has a maximum there."], "values": {"mean_charges_e": {"Ca": 1.35, "La": 1.48, "Pd": -0.47}, "mean_basin_volumes_Å3": {"Ca": 11.9, "La": 18.3, "Pd": 19.0}}, "structure": {"cell": {"a": 5.942, "c": 4.724}, "sites": [["Ca", "1a", 0, 0, 0], ["La", "1d", "1/3", "2/3", 0.5], ["Pd", "3j", 0.5086, 0.4914, 0], ["Pd", "3k", 0.8268, 0.1732, 0.5]], "relaxed_in": "r²SCAN", "starting_structure": "a calculated one from the Alexandria database"}, "ground_state": {"method": "r²SCAN", "program": "our DFT code", "energy_above_hull_meV_per_atom": 63, "magnetic_order": "none"}, "run_times": {"this_property": ["Our DFT code, r²SCAN single point with Bader charges (8 atoms, 891 k-points): 24 s on 4 vCPUs (AMD EPYC)."]}}